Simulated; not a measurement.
{"reaction": "Nb(NMe2)5 + SiH4 → NbH(NMe2)4 + SiH3(NMe2)", "what": "Exchange of NMe2 in pentakis(dimethylamido)niobium with SiH4, giving the hydride and SiH3–NMe2, in the gas", "ligands": {"NMe2": "dimethylamido"}, "about": "Each species is calculated as one uncharged molecule in vacuum, in its lowest form found, whatever its form in a real solid, liquid or vapour. Molecules are chosen to fill series, and some have never been made.", "series": ["Exchange of X in NbX5 with SiH4, giving the hydride and SiH3–X, in the gas", "Exchange of NMe2 in Nb(NMe2)5 with a co-reactant, in the gas"], "method": {"program": "The DFT code, in Gaussian basis sets, with all electrons and scalar relativity (X2C).", "structures": "Shapes, conformers and spins were searched with the learned potential OrbMol-v2. The lowest few of each spin were then relaxed in PBE0-D3(BJ), which also gave the harmonic vibrations. That used x2c-TZVPPall on C and H, and the energies' basis on other atoms.", "energies": "Single points on those structures, each with a search for lower electronic states, in x2c-TZVPPall (quadruple zeta from K on) with added diffuse functions, and with no counterpoise correction. Open shells are unrestricted, and so is a singlet where that lowers it. Each species has the spin that is lowest in ωB97M-V, which is the main method. ωB97M(2) is a double hybrid.", "CCSD(T)": "On restricted Hartree–Fock orbitals, in x2c-TZVPPall, plus MP2's change on going to x2c-QZVPPall with added diffuse functions. Hf to Hg instead have cc-pwCVTZ-PP and cc-pwCVQZ-PP, with core potentials. The valence is correlated, with any shells just under it, and the rest is frozen. It isn't extrapolated to a complete basis.", "thermal_terms": "An ideal gas at 1 bar, of rigid rotors with PBE0-D3(BJ)'s unscaled harmonic vibrations. The entropy of modes under about 100 cm⁻¹ is damped by Grimme's formula. Only one conformer counts, so entropies and free energies of floppy molecules are rough. All the methods share these terms, and the spin–orbit shift.", "charges_and_bond_orders": "Intrinsic charges and spin populations come from the DFT code's own form of intrinsic atomic orbitals, and bond orders are Wiberg–Mayer indices in similar orbitals.", "spin_orbit_coupling": "Its shift is that of self-consistent two-component PBE0, in a triple-zeta basis with spin–orbit core potentials on heavy atoms. A light degenerate radical has its first-order lowering instead, and a free F, Cl or Br atom has its hydride's shift plus that lowering (an atom's from the DFT code's built-in PBE atom)."}, "check_against_measurements": "This reaction counts as unchecked, as the check had too few cases like it. On 30 measured exchange enthalpies (nearly all the mean, per ligand, of replacing all of a centre's halides, methyls or hydrides with HF or water), ωB97M-V is off by a mean of 5 kJ/mol (11%), and passes the marks that were set beforehand.", "check_of_the_search": "Of 139 random reactions that were searched again, with 2.5 times the effort and other random starts, 0 of 263 species and 2 of 32 saddles came out over 4 kJ/mol lower. The largest fall in a barrier was 41 kJ/mol (13%). The reaction enthalpies moved by a mean of 0.1 kJ/mol (0.04%). That leaves out 1 whose repeat hadn't ended.", "products_less_reactants": {"enthalpy_at_298_K_kJ_per_mol": {"ωB97M-V": 14.5, "PBE0-D3(BJ)": 14.3, "r²SCAN-D4": 27.2, "ωB97M(2)": 24.3, "CCSD(T)": 26.7}, "agreement": "The 5 values agree on its sign. They span 13 kJ/mol, or 89% of ωB97M-V's.", "its_parts_kJ_per_mol": {"ωB97M-V electronic energy": 12.2, "spin–orbit shift": 0.0, "PBE0-D3(BJ) zero-point energy": 3.0, "heating to 298 K": -0.7}, "PBE0-D3(BJ)_entropy_at_298_K_J_per_mol_K": 70, "ωB97M-V_Gibbs_energy_at_1_bar_kJ_per_mol": {"298 K": -6, "500 K": -19, "700 K": -31}, "D3(BJ)_dispersion's_part_of_PBE0's_value_kJ_per_mol": 21.3}, "barrier": {"path": "One step, in the reactant's spin, in which one molecule of silane passes a hydrogen to the centre and takes the ligand, through a four-membered ring. No other mechanism was searched, and one may be faster.", "no_result": "In 32 tries the learned potential OrbMol-v2 found no saddle point that joins these reactants and products. That doesn't show that there is none."}, "species": [{"species": "Nb(NMe2)5", "name": "pentakis(dimethylamido)niobium", "formula": "C10H30N5Nb", "spin": "singlet", "starts_relaxed": {"by the learned potential": 40, "by DFT, until clearly higher": 1}, "in_PBE0-D3(BJ)": {"bonds_to_the_centre": [{"ligand": "NMe2", "count": 2, "distances_Å": {"Nb–N": 2.022}, "bond_order": 0.9, "relaxed_force_constant_N_per_m": 253, "ligand's_intrinsic_charge_e": -0.31}, {"ligand": "NMe2", "count": 2, "distances_Å": {"Nb–N": 2.04}, "bond_order": 0.9, "relaxed_force_constant_N_per_m": 243, "ligand's_intrinsic_charge_e": -0.31}, {"ligand": "NMe2", "count": 1, "distances_Å": {"Nb–N": 1.984}, "bond_order": 0.98, "relaxed_force_constant_N_per_m": 323, "ligand's_intrinsic_charge_e": -0.27}], "angles_degrees": {"N–Nb–N": [85, 87, 102, 109, 141, 156]}, "centre's_charge_e": {"intrinsic": 1.49, "Bader": 2.52}, "dipole_moment_D": 0.57, "highest_filled_level_eV": -5.45, "orbital_gap_eV": 4.81, "zero_point_energy_kJ_per_mol": 1075.5, "entropy_at_298_K_J_per_mol_K": 668, "strongest_harmonic_infrared_bands_[cm⁻¹,km/mol]": [[985, 512], [2956, 376], [2967, 619], [2978, 228], [2993, 389]], "atoms_Å": "Nb 0.000 0.000 0.000; C -3.018 -0.655 0.308; N -1.992 0.127 -0.322; C -2.547 1.195 -1.111; H -3.736 -1.043 -0.429; H -3.601 -0.068 1.036; H -2.585 -1.504 0.840; H -3.170 0.793 -1.923; H -1.760 1.798 -1.566; H -3.182 1.874 -0.523; C 1.181 -0.232 2.860; N 1.338 -0.444 1.449; C 2.522 -1.208 1.153; H 0.323 0.411 3.061; H 1.027 -1.176 3.407; H 2.073 0.241 3.297; H 2.529 -2.190 1.650; H 3.422 -0.671 1.487; H 2.619 -1.385 0.081; C -1.307 2.401 1.612; N -0.198 1.816 0.908; C 1.008 2.563 1.180; H -2.210 1.811 1.469; H -1.110 2.464 2.693; H -1.506 3.427 1.271; H 1.867 2.127 0.669; H 0.903 3.603 0.839; H 1.241 2.598 2.254; C -0.909 -2.513 -1.354; N -0.224 -2.020 -0.181; C -0.084 -3.073 0.787; H -1.040 -1.724 -2.096; H -0.336 -3.326 -1.822; H -1.904 -2.915 -1.113; H 0.534 -3.897 0.402; H -1.060 -3.511 1.049; H 0.372 -2.700 1.701; C 1.029 1.798 -2.227; N 0.966 0.468 -1.668; C 1.698 -0.479 -2.476; H 0.499 2.510 -1.596; H 0.580 1.828 -3.230; H 2.069 2.137 -2.324; H 2.762 -0.212 -2.533; H 1.312 -0.502 -3.505; H 1.620 -1.484 -2.063"}}, {"species": "SiH4", "name": "silane", "formula": "H4Si", "smiles": "[SiH4]", "spin": "singlet"}, {"species": "NbH(NMe2)4", "name": "tetrakis(dimethylamido)hydridoniobium", "formula": "C8H25N4Nb", "spin": "singlet", "starts_relaxed": {"by the learned potential": 32, "by DFT, until clearly higher": 2}, "in_PBE0-D3(BJ)": {"bonds_to_the_centre": [{"ligand": "H", "count": 1, "distances_Å": {"Nb–H": 1.747}, "bond_order": 0.79, "relaxed_force_constant_N_per_m": 176, "ligand's_intrinsic_charge_e": -0.23}, {"ligand": "NMe2", "count": 4, "distances_Å": {"Nb–N": 1.996}, "bond_order": 0.91, "relaxed_force_constant_N_per_m": 268, "ligand's_intrinsic_charge_e": -0.31}], "angles_degrees": {"H–Nb–N": [72, 115, 129], "N–Nb–N": [97, 98, 100, 104, 116, 142]}, "centre's_charge_e": {"intrinsic": 1.33, "Bader": 2.38}, "dipole_moment_D": 1.73, "highest_filled_level_eV": -5.71, "orbital_gap_eV": 5.35, "zero_point_energy_kJ_per_mol": 878.6, "entropy_at_298_K_J_per_mol_K": 616, "strongest_harmonic_infrared_bands_[cm⁻¹,km/mol]": [[978, 323], [992, 198], [1805, 259], [2970, 495], [2979, 302]], "atoms_Å": "Nb 0.000 0.000 0.000; H 0.389 0.662 -1.569; C 2.633 -0.234 1.366; N 1.226 -0.493 1.495; C 0.861 -1.128 2.729; H 2.999 0.439 2.155; H 2.848 0.244 0.405; H 3.227 -1.158 1.414; H -0.217 -1.300 2.770; H 1.134 -0.514 3.601; H 1.358 -2.102 2.853; C -2.747 -1.346 -0.307; N -1.932 -0.338 0.330; C -2.736 0.523 1.167; H -2.153 -1.963 -0.977; H -3.554 -0.887 -0.895; H -3.222 -1.999 0.440; H -3.515 1.032 0.583; H -2.132 1.290 1.650; H -3.240 -0.054 1.955; C 0.390 3.079 -0.727; N 0.189 1.987 0.187; C 0.162 2.482 1.548; H 0.403 2.719 -1.752; H 1.339 3.599 -0.527; H -0.409 3.828 -0.630; H -0.656 3.201 1.696; H 0.032 1.677 2.274; H 1.100 2.998 1.801; C 0.877 -1.657 -2.586; N 0.422 -1.506 -1.233; C 0.369 -2.785 -0.556; H 0.931 -0.687 -3.073; H 1.871 -2.127 -2.626; H 0.198 -2.300 -3.164; H -0.286 -3.489 -1.090; H 1.364 -3.245 -0.481; H -0.027 -2.691 0.459"}}, {"species": "SiH3(NMe2)", "name": "(dimethylamino)silane", "formula": "C2H9NSi", "spin": "singlet", "starts_relaxed": {"by the learned potential": 16, "by DFT, until clearly higher": 1}, "in_PBE0-D3(BJ)": {"bonds_to_the_centre": [{"ligand": "H", "count": 2, "distances_Å": {"Si–H": 1.485}, "bond_order": 0.95, "relaxed_force_constant_N_per_m": 281, "ligand's_intrinsic_charge_e": -0.14}, {"ligand": "H", "count": 1, "distances_Å": {"Si–H": 1.497}, "bond_order": 0.89, "relaxed_force_constant_N_per_m": 265, "ligand's_intrinsic_charge_e": -0.17}, {"ligand": "NMe2", "count": 1, "distances_Å": {"Si–N": 1.717}, "bond_order": 0.89, "relaxed_force_constant_N_per_m": 412, "ligand's_intrinsic_charge_e": -0.34}], "angles_degrees": {"H–Si–H": [107, 111], "H–Si–N": [108, 115]}, "centre's_charge_e": {"intrinsic": 0.79, "Bader": 2.82}, "dipole_moment_D": 0.99, "highest_filled_level_eV": -6.41, "orbital_gap_eV": 6.18, "zero_point_energy_kJ_per_mol": 281.1, "entropy_at_298_K_J_per_mol_K": 327, "strongest_harmonic_infrared_bands_[cm⁻¹,km/mol]": [[968, 325], [2151, 180], [2220, 212], [2979, 172], [3036, 86]], "atoms_Å": "Si 0.000 0.000 0.000; H 1.005 0.355 1.035; H -0.252 1.139 -0.920; H 0.577 -1.113 -0.817; C -2.717 -0.408 0.069; N -1.474 -0.368 0.800; C -1.480 -1.180 1.992; H -3.546 -0.082 0.707; H -2.961 -1.416 -0.300; H -2.676 0.263 -0.791; H -0.539 -1.070 2.533; H -1.625 -2.249 1.778; H -2.289 -0.866 2.663"}}], "run_times": ["search over shapes, conformers and spins, with the learned potential OrbMol-v2, 4 runs (5 to 46 atoms): 10 to 698 s each on 4 vCPUs (AMD EPYC).", "PBE0-D3(BJ) relaxations and vibrations, in the DFT code, 2 runs (38 to 46 atoms): 480 to 822 s each on 16 vCPUs (AMD EPYC).", "single points in four functionals, with PBE0's charges and bond orders, in the DFT code, 2 runs (38 to 46 atoms): 203 to 380 s each on 16 vCPUs (AMD EPYC).", "PBE0-D3(BJ) relaxations and vibrations, in the DFT code, 2 runs (5 to 13 atoms): 10 to 25 s each on 4 vCPUs (AMD EPYC).", "single points in four functionals, with PBE0's charges and bond orders, in the DFT code, 2 runs (5 to 13 atoms): 12 to 33 s each on 4 vCPUs (AMD EPYC).", "PBE0 single points without and with spin–orbit coupling, in the DFT code, 2 runs (38 to 46 atoms): 26 to 61 s each on 16 vCPUs (AMD EPYC).", "CCSD(T) in a triple-zeta basis, and MP2 in a quadruple-zeta one, in the DFT code, 2 runs (38 to 46 atoms): 91 to 259 s each on one H200.", "PBE0 single points without and with spin–orbit coupling, in the DFT code, 2 runs (5 to 13 atoms): 2 to 5 s each on 4 vCPUs (AMD EPYC).", "CCSD(T) in a triple-zeta basis, and MP2 in a quadruple-zeta one, in the DFT code (5 atoms): 5 s on 4 vCPUs (AMD EPYC).", "CCSD(T) in a triple-zeta basis, and MP2 in a quadruple-zeta one, in the DFT code (13 atoms): 14 s on 16 vCPUs (AMD EPYC).", "search for the saddle point, with the learned potential OrbMol-v2 (51 atoms): 3,985 s on 4 vCPUs (AMD EPYC)."]}